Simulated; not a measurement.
{"formula": "Dy2Co2Al", "space_group": "Immm", "property": "orbital make-up of the electronic states", "method": {"name": "r²SCAN, with Löwdin's projections of the states", "program": "our DFT code", "known_error": "In our tests on 61 crystals, our DFT code and VASP agreed within 0.05 eV on a centre and 1 point on a share nine times in ten, but another choice of orbitals often changes a share by 10 to 60% of itself, and typically moves a centre by 0.1 eV, or by 0.3 for an early metal's d and 0.7 for a metal's p."}, "notes": ["Our DFT code projects the states on free atoms' orbitals, made orthogonal by Löwdin's method, and our own script averages over energy, so counts and shares are approximate.", "A shell's centre is the mean energy of the middle 80% of its filled states, over all its element's atoms, and its marks are the means around their 10% and 90% points. Its count includes its share of the bonds, so a formally empty shell has one too.", "Energies are from the Fermi level, and states are counted down to −12 eV, or −17 for Dy 5d and Al 3p. A shell may have gaps between its marks, so its centre is a mean and needn't be a level. Weight in a distant band can pull a mark far out, and the centre too.", "Densities of states are of both spins, and are converged to about 5%, except beside narrow peaks and in dips. Those at the Fermi level are averaged over about 0.1 eV, so beside a steep edge they take in its tail.", "The rest of the states lies in shells that aren't named, such as most elements' outer s, or in no orbital, as between the atoms. Most metals' empty p shells aren't projected on, so their neighbours' counts and shares take in part of that weight.", "The d shell of Dy is wide enough to take in part of the neighbours' states, so its weight in the filled states and at the Fermi level can be too high.", "The remaining notes are on the crystal's structure and ground state.", "Dy is calculated as trivalent, with its 4f electrons held in the core, so their moment and levels are left out. Its PAW file is pslibrary's, regenerated with an added f projector that was set by agreement with VASP.", "r²SCAN puts the magnetic metals Cr, Fe and Co too low in energy beside many of their compounds, so one that has been made can seem unstable, most of all where that element is among its competing phases.", "r²SCAN can give a metal moments that are too large, or that the real one lacks, and can choose the wrong order."], "caution": "The crystal's structure or ground state is in some doubt; see the notes after the results.", "values": {"filled_shells": {"Dy 5d": {"electrons_per_atom": 2.2, "centre_eV": -2.14, "lower_mark_eV": -4.6, "upper_mark_eV": -0.4}, "Co 3d": {"electrons_per_atom": 7.9, "centre_eV": -1.92, "lower_mark_eV": -3.2, "upper_mark_eV": -0.7}, "Al 3p": {"electrons_per_atom": 2.4, "centre_eV": -2.52, "lower_mark_eV": -4.6, "upper_mark_eV": -0.5}}, "states_at_the_fermi_level_per_eV_per_atom": 0.71, "mean_states_per_eV_per_atom_in_ranges_from_the_fermi_level": {"−1.5 to 0 eV": 1.05, "−0.3 to 0 eV": 0.75, "0 to 0.3 eV": 0.67, "0 to 1.5 eV": 0.89}, "shares_at_the_fermi_level_percent": {"Co 3d": 42, "Dy 5d": 32, "Al 3p": 16, "the rest": 11}, "states_at_the_fermi_level_per_eV_per_atom_of_its_element": {"Dy 5d": 0.56, "Co 3d": 0.73, "Al 3p": 0.57}}, "structure": {"cell": {"a": 4.111, "b": 5.319, "c": 8.46}, "sites": [["Dy", "4i", 0, 0, 0.2949], ["Co", "4g", 0, 0.2868, 0], ["Al", "2b", 0, 0.5, 0.5]], "relaxed_in": "r²SCAN", "starting_structure": "a calculated one from the Materials Project"}, "ground_state": {"method": "r²SCAN", "program": "our DFT code", "energy_above_hull_meV_per_atom": 6, "magnetic_order_without_4f_moments": "antiferromagnetic"}, "notes_on_the_results": {"notes": ["Within 1.5 eV of the Fermi level the density of states, per eV and atom and averaged over about 0.1 eV, is highest (2.04) at the lower end of that range. Within 1.5 eV of the Fermi level it is lowest (0.64) at +0.20 eV.", "The remaining notes are on the crystal's structure and ground state.", "In its magnetic order, a distortion strains the crystal by up to 0.3% and shifts atoms by up to 0.02 Å, which is averaged out in the structure that is given."]}, "run_times": {"this_property": ["Our DFT code, r²SCAN single point with density of states (10 atoms, 294 k-points, 1,690-point k-mesh for the density of states, spin-polarised): 53 s on 16 vCPUs (AMD EPYC)."]}}